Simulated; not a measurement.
{"formula": "Sr2PdInO6", "space_group": "P2_1/c", "property": "band gap", "method": {"name": "HSE06, without phonons or spin–orbit coupling", "program": "dft", "known_error": "We have no test on such magnets, and in our tests on 44 magnetic insulators of 3d metals HSE06 missed the measured gap by 0.7 eV on average."}, "notes": ["The least direct gap is taken within one spin.", "HSE06 with spin–orbit coupling isn't set up here for magnets.", "Spin–orbit coupling, which is left out, may change this gap.", "Coordinates of k are in the reciprocal axes of the conventional cell.", "The remaining notes are on the crystal's structure and ground state.", "Without a U, r²SCAN can turn an insulating oxide or halide with moments into a metal.", "r²SCAN can give a metal moments that are too large, or that the real one lacks, and can choose the wrong order."], "caution": "Some of these results are doubtful; see the notes after them.", "values": {"band_gap_eV": 0.27, "gap_type": "indirect", "valence_top_at": "zone-boundary point k = (0.5, 0.5, −0.5)", "conduction_bottom_at": "Γ", "least_direct_gap_eV": 0.39, "least_direct_gap_at": "Γ", "band_gap_with_spin_orbit_eV": null, "sizes_of_the_largest_moments_within_atomic_spheres_μB": {"Pd": 0.34, "O": 0.12}}, "structure": {"cell": {"a": 5.701, "b": 5.711, "c": 9.833, "beta": 125.1}, "sites": [["Sr", "4e", 0.2418, 0.0368, 0.7494], ["Pd", "2a", 0, 0, 0], ["In", "2d", 0.5, 0, 0.5], ["O", "4e", 0.1621, 0.2216, 0.4608], ["O", "4e", 0.2383, 0.7046, 0.461], ["O", "4e", 0.3146, 0.0142, 0.2405]], "relaxed_in": "r²SCAN", "starting_structure": "a calculated one from the Alexandria database"}, "ground_state": {"method": "r²SCAN", "program": "dft", "energy_above_hull_meV_per_atom": 64, "band_gap_eV": 0.0, "magnetic_order": "ferromagnetic"}, "notes_on_the_results": {"notes": ["Both edges belong to the minority spin.", "HSE06 can hold up moments and open a false gap in a compound of a 4d or 5d metal that is really a metal, as many ruthenates and molybdates are."]}, "run_times": {"this_property": ["HSE06 single point with band energies, 2 runs (20 atoms, 60 k-points, spin-polarised): 2.0 min (bands at 5 k-points) and 2.3 min (bands at 16 k-points) on 16 vCPUs (AMD EPYC).", "PBEsol+U single point (20 atoms, 12 k-points, spin-polarised): 10 s on 4 vCPUs (AMD EPYC).", "HSE06 single point (20 atoms, 60 k-points, spin-polarised): 1.9 min on 16 vCPUs (AMD EPYC).", "Together these used 1.7 vCPU-hours."]}}